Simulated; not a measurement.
{"formula": "Ba3CaSn2O6", "space_group": "P-3m1", "property": "Bader charges", "method": {"name": "r²SCAN, with Bader's analysis of the density", "program": "our DFT code", "known_error": "In our tests on over 100 crystals, our DFT code's and VASP's mean charges of an element differed by 0.01 e in the median, and by about 0.3 e at most, in perchlorates, where our DFT code's match a calculation with all the electrons."}, "notes": ["A Bader charge is not an oxidation state: in a salt it's usually smaller, and in an alloy it also counts how the atoms share the space.", "Our own script averages the atoms' charges, and gives any maximum of the density on a bond between two like atoms of a non-metal or metalloid to those atoms.", "The values leave out spin–orbit coupling.", "The remaining notes are on the crystal's structure and ground state.", "The gap in r²SCAN is typically 20 to 30% too narrow, by our tests."], "structure": {"cell": {"a": 6.116, "c": 7.067}, "sites": [["Ba", "1a", 0, 0, 0], ["Ba", "2d", "1/3", "2/3", 0.3766], ["Ca", "1b", 0, 0, 0.5], ["Sn", "2d", "1/3", "2/3", 0.8531], ["O", "6i", 0.1731, 0.8269, 0.6963]], "relaxed_in": "r²SCAN", "starting_structure": "a calculated one from the Alexandria database"}, "values": {"mean_charges_e": {"Ba": 1.53, "Ca": 1.56, "Sn": 1.15, "O": -1.41}, "mean_basin_volumes_Å3": {"Ba": 25.0, "Ca": 10.9, "Sn": 24.9, "O": 15.5}}, "ground_state": {"method": "r²SCAN", "program": "our DFT code", "energy_above_hull_meV_per_atom": 0, "magnetic_order": "none"}, "run_times": {"this_property": ["Our DFT code, r²SCAN single point with Bader charges (12 atoms, 180 k-points): 13 s on 4 vCPUs (AMD EPYC)."]}}